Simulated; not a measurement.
{"formula": "Y4Rh9Ge5", "space_group": "R-3m", "property": "relaxed structure and formation energy", "method": {"name": "r²SCAN", "program": "dft", "known_error": "On alloys and other crystals with few anions or none in our tests, it missed measured formation enthalpies by 0.05 eV per atom and volumes by 1.5% on average. Its competing phases and elements may have used one too. Put on one zero, their energies agreed within 0.13 meV per atom in nine of ten, but about one magnetic run in fifty ended in another state."}, "notes": ["A learned potential took the relaxation's first steps, and DFT finished it. No distortion of lower symmetry was looked for, except any that an order of spins or orbitals brings, so the crystal may be unstable against one.", "The hull is built from a list of measured and predicted phases of these elements, in the same method. Most of those were relaxed by a learned potential and then loosely by DFT, which in a few left the potential's cell as it was.", "In our tests the cohesive energies of 22 transition metals missed by 0.4 eV per atom on average, and a compound carries its elements' errors in proportion.", "The states at the Fermi level are averaged over about 0.1 eV.", "A label such as Y1 counts that element's sites, in the structure's order.", "The formation energy is relative to hcp Y (ferromagnetic in r²SCAN, unlike the real metal; the moments lower it by about 40 meV per atom), fcc Rh and diamond Ge.", "Our list of phases has no other structure of this formula, so none was compared."], "values": {"formation_energy_eV_per_atom": -0.908, "energy_above_hull_meV_per_atom": 13, "cohesive_energy_eV_per_atom": 5.62, "band_gap_eV": 0.0, "states_at_fermi_level_per_eV_per_atom": 0.47, "unenhanced_sommerfeld_coefficient_mJ_per_K2_per_mol_of_atoms": 1.11, "density_g_per_cm3": 8.93, "volume_Å3_per_atom": 17.0, "magnetic_order": "none", "dimensions_of_bonding": 3, "is_polar": false, "nearest_neighbours_Å": {"Rh–Ge": 2.46, "Y–Rh": 3.07, "Y–Ge": 3.2}, "neighbours": {"Y1": "9 Rh at 3.07 Å, 3 Ge at 3.26 Å and 4 Y (1 at 3.37 and 3 at 3.45 Å)", "Y2": "6 Ge at 3.20 Å, 12 Rh (6 at 3.27 and 6 at 3.45 Å) and 2 Y at 3.37 and 3.48 Å", "Rh1": "4 Ge (2 at 2.49 and 2 at 2.50 Å), 4 Rh at 2.77 Å and 4 Y at 3.27 Å", "Rh2": "3 Ge (1 at 2.46, 1 at 2.47 and 1 at 2.54 Å), 4 Rh (2 at 2.75 and 2 at 2.79 Å) and 5 Y (3 at 3.07 and 2 at 3.45 Å)", "Ge1": "6 Rh at 2.54 Å and 6 Y at 3.26 Å [icosahedron]", "Ge2 and Ge3": "6 Rh at 2.46 to 2.50 Å, 3 Ge at 3.20 Å and 3 Y at 3.20 Å"}, "lowest_mixture_of_other_formulas": [{"formula": "Y3Rh7Ge4", "space_group": "C2/m", "share_of_atoms": 0.778, "formation_energy_eV_per_atom": -0.919, "structure_is_from": "Alexandria"}, {"formula": "YRh2Ge", "space_group": "P6_3/mmc", "share_of_atoms": 0.222, "formation_energy_eV_per_atom": -0.926, "structure_is_from": "the Materials Project"}], "energy_above_that_mixture_meV_per_atom": 13}, "structure": {"cell": {"a": 5.537, "c": 34.576}, "sites": [["Y", "6c", 0, 0, 0.3522], ["Y", "6c", 0, 0, 0.4497], ["Rh", "9d", 0.5, 0, 0.5], ["Rh", "18h", 0.1655, 0.8345, 0.7236], ["Ge", "3a", 0, 0, 0], ["Ge", "6c", 0, 0, 0.1112], ["Ge", "6c", 0, 0, 0.222]], "relaxed_in": "r²SCAN", "before_relaxation": {"source": "a calculated one from the Materials Cloud three-dimensional crystals database, as copied in the data set Massive Atomic Diversity", "space_group": "R-3m", "cell": {"a": 5.482, "c": 34.499}, "sites": [["Y", "6c", 0, 0, 0.3525], ["Y", "6c", 0, 0, 0.4498], ["Rh", "9d", 0.5, 0, 0.5], ["Rh", "18h", 0.1652, 0.8348, 0.7233], ["Ge", "3a", 0, 0, 0], ["Ge", "6c", 0, 0, 0.111], ["Ge", "6c", 0, 0, 0.222]]}}, "notes_on_the_results": {"notes": ["The relaxed crystal is itself among the listed phases, one built by analogy.", "No lower state came from starting with parallel spins."]}, "run_times": {"relaxation_and_ground_state": ["r²SCAN single point, 2 runs (18 atoms): 12 s (121 k-points, light settings) and 19 s (32 k-points, spin-polarised) on 4 vCPUs (AMD EPYC).", "r²SCAN single point, 3 runs (18 atoms): from 8 s (121 k-points, spin-polarised, light settings) to 12 s (392 k-points) on 16 vCPUs (AMD EPYC), summing to 30 s.", "r²SCAN relaxation (18 atoms, 196 k-points, 4 steps): 12 s on 16 vCPUs (AMD EPYC).", "r²SCAN single point with band energies (18 atoms, 196 k-points, bands at 94 k-points): 16 s on 16 vCPUs (Intel Xeon).", "Together these used 18 vCPU-minutes."]}}